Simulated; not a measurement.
{"formula": "Cs3TlBi2", "space_group": "Ibam", "property": "relaxed structure and formation energy", "method": {"name": "r²SCAN+rVV10", "program": "our DFT code"}, "notes": ["The values with spin–orbit coupling rest on a further run, with no atom moved. All the others leave it out. In our tests on six compounds, our DFT code and VASP differed by 0.01 eV per atom on average in the coupling's effect on the formation energy.", "The hull is built from a list of measured and predicted phases of these elements, in the same method. Most of those were relaxed by a learned potential and then loosely by DFT, which in a few left the potential's cell as it was.", "Without spin–orbit coupling, which lowers free atoms of Tl, Pb, Bi and Po, the cohesive energy is too high.", "A label such as Cs1 counts that element's sites, in the structure's order.", "The formation energy is relative to bcc Cs, hcp Tl and rhombohedral Bi.", "Our list of phases has no other structure of this formula, so none was compared.", "Its two gaps alone don't show whether spin–orbit coupling has inverted the bands.", "Without spin–orbit coupling, the gap in r²SCAN+rVV10 of a compound of Pb, Bi or Po can be far wider than the real one, as it is in PbTe and Bi₂Te₃.", "With spin–orbit coupling a gap in r²SCAN+rVV10 is usually too narrow, unless the bands are inverted, so it needn't be nearer the real one than the gap without."], "caution": "Some of these results are doubtful; see the notes after them.", "structure": {"cell": {"a": 9.02, "b": 16.485, "c": 7.918}, "sites": [["Cs", "4a", 0, 0, 0.25], ["Cs", "8j", 0.218, 0.3337, 0], ["Tl", "4b", 0.5, 0, 0.25], ["Bi", "8j", 0.1853, 0.6003, 0]], "relaxed_in": "r²SCAN+rVV10", "before_relaxation": {"source": "a calculated one from the Alexandria database", "space_group": "Ibam", "cell": {"a": 9.443, "b": 16.725, "c": 8.158}, "sites": [["Cs", "4a", 0, 0, 0.25], ["Cs", "8j", 0.1946, 0.3284, 0], ["Tl", "4b", 0.5, 0, 0.25], ["Bi", "8j", 0.1874, 0.5951, 0]]}}, "values": {"formation_energy_eV_per_atom": -0.449, "energy_above_hull_meV_per_atom": 36, "cohesive_energy_eV_per_atom": 2.08, "band_gap_eV": 0.37, "gap_is_direct": false, "least_direct_gap_eV": 0.41, "density_g_per_cm3": 5.76, "volume_Å3_per_atom": 49.05, "magnetic_order": "none", "formation_energy_with_spin_orbit_eV_per_atom": -0.472, "band_gap_with_spin_orbit_eV": 0.06, "least_direct_gap_with_spin_orbit_eV": 0.12, "dimensions_of_bonding": 3, "is_polar": false, "nearest_neighbours_Å": {"Tl–Bi": 3.07, "Cs–Bi": 3.8}, "neighbours": {"Cs1": "4 Bi at 3.84 Å and 6 Cs (2 at 3.96 and 4 at 4.23 Å)", "Cs2": "5 Bi at 3.80 to 4.41 Å, 2 Tl at 3.91 Å and 4 Cs (2 at 4.23 and 2 at 4.86 Å)", "Tl": "4 Bi at 3.07 Å and 4 Cs at 3.91 Å", "Bi": "2 Tl at 3.07 Å (80° apart) and 6 Cs at 3.80 to 4.12 Å [1 more Cs at 4.41 Å]"}, "shortest_distances_of_other_pairs_Å": {"Tl–Tl": 3.96}, "lowest_mixture_of_other_formulas": [{"formula": "Cs2TlBi", "space_group": "Pbcm", "share_of_atoms": 0.667, "formation_energy_eV_per_atom": -0.457, "structure_is_by_analogy": true}, {"formula": "CsBi", "space_group": "P2_1/c", "share_of_atoms": 0.333, "formation_energy_eV_per_atom": -0.541, "structure_is_from": "the Materials Project"}], "energy_above_that_mixture_meV_per_atom": 36}, "notes_on_the_results": {"notes": ["DFT reaches this structure both by itself and after a learned potential has taken the relaxation's first steps. No distortion of lower symmetry was looked for, except any that an order of spins or orbitals brings, so the crystal may be unstable against one.", "With a gap as narrow as this crystal's, r²SCAN+rVV10 can put the wrong valley lowest, as it does in Ge.", "The relaxed crystal is itself among the listed phases, one from Alexandria.", "No moments survive from a start with parallel spins.", "The band gap is indirect, from a point near k = (0, 0.5, 0) to Γ. At their nearest, the two edges' k-points lie 0.19 Å⁻¹ apart. The least direct gap lies at Γ. Here k is in the reciprocal axes of the conventional cell."], "on_the_method": {"known_error": "On compounds with a large volume per atom in our tests, it missed measured formation enthalpies by 0.06 eV per atom and volumes by 1.7% on average. Its competing phases and elements may have used any of our builds. Put on one zero, their energies agreed within 0.13 meV per atom in nine of ten, but about one magnetic run in fifty ended in another state."}}, "run_times": {"relaxation_and_ground_state": ["The learned potential PET-MAD, first guess at the structure, which DFT may not use (12 atoms): 13 s on 4 vCPUs (AMD EPYC).", "Our DFT code, r²SCAN+rVV10 single point, 5 runs (12 atoms): from 7 s (24 k-points, light settings) to 18 s (24 k-points, spin-polarised, light settings) on 4 vCPUs, summing to 60 s.", "Our DFT code, r²SCAN+rVV10 relaxation, 3 runs (12 atoms): from 15 s (16 k-points, 5 steps) to 45 s (32 k-points, 6 steps) on 4 vCPUs, summing to 91 s.", "Our DFT code, r²SCAN+rVV10 single point with band energies, 3 runs (12 atoms, 48 k-points): from 19 s (bands at 21 k-points) to 36 s (bands at 15 k-points) on 4 vCPUs, summing to 89 s.", "Our DFT code, r²SCAN+rVV10+SOC single point with band energies (12 atoms, 24 k-points, bands at 12 k-points): 3 s on one H100 GPU.", "Our DFT code, r²SCAN+rVV10+SOC single point with band energies (12 atoms, 24 k-points, with a search for the band edges over many further k-points): 14 s on 16 vCPUs (AMD EPYC 9R45).", "Together these used 21 vCPU-minutes and 3 s of an H100."]}}